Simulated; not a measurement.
{"title": "Sn in place of Si, by its depth in H-covered Si(001)-2×1, strained by −1.5% in its plane", "sort": "surface segregation", "process": "epitaxy on Si from the vapour, or its doping, pretreatment or contamination", "equation": "Sn (deep) + Si (shallow) → Sn (shallow) + Si (deep)", "surface": "H-covered Si(001)-2×1, strained by −1.5% in its plane: rows of dimers, eight to a cell. Each dangling bond bears H.", "series": [{"series": "surface segregation, as the dopant changes (crystal: Si; face: (001)-2×1; cover: H; strain: strained by −1.5% in its plane)", "what_changes": "the dopant", "here": "Sn"}, {"series": "surface segregation, as the strain changes (dopant: Sn; crystal: Si; face: (001)-2×1; cover: H)", "what_changes": "the strain", "here": "strained by −1.5% in its plane"}, {"series": "surface segregation, as the cover changes (dopant: Sn; crystal: Si; face: (001)-2×1; strain: strained by −1.5% in its plane)", "what_changes": "the cover", "here": "H"}], "method": {"slab": "The slab has 14 atomic layers, and was built, before its strain, at the bulk's r²SCAN+rVV10 lattice constants. Its lowest two layers are held, as is the underside's ending of H. The top's reconstruction and cover were chosen, and weren't tested against others. The dopant was relaxed from the lattice's sites. No other form, such as an interstitial, was searched for. For this record DFT relaxed all but the 64 held atoms of the slab's 272 (SnSi₂₂₃H₄₈), in a periodic cell of 15.14 by 15.14 Å at 90° (2.29 nm²) that is 32.5 Å high. Any DFT that went into making the slab beforehand, as for its lattice constants, was done in our DFT code, another plane-wave PAW code.", "dft": "Plane-wave PAW DFT in VASP 6.6.1, with a cutoff of 500 eV, the single k-point (0.25, 0.25), Gaussian smearing of 0.02 eV and a dipole correction. The PAW datasets are VASP's H_GW, Si and Sn_d, whose projectors are applied in real space on slabs. Structures were converged on r²SCAN+rVV10's own forces, to 0.03 eV/Å unless a doubt says otherwise, by our optimiser, in which a learned potential only chooses the next point. Each energy is then a single point from a fresh start, with its total moment held at a whole number. Where a closed shell on a slab had orbitals that polarise easily, or a narrow gap, a start with opposed moments was tried too, and a triplet if that won, if the gap was narrow or, in r²SCAN+rVV10, if one atom had filled and empty levels close together. A molecule with a small gap was tried at other total moments. Other methods began from r²SCAN+rVV10's moments, and on a slab kept an open shell's total. The lowest state is given, and that search can miss a lower one. The values in HSE06-D3(BJ), rev-vdW-DF2 and RPBE are such single points on r²SCAN+rVV10's structures, and not those methods' own minima or saddles. RPBE has no dispersion term, so can put a state that dispersion binds, as it does a large adsorbed molecule, far too high. Short launches in RPBE start each run, seed its spins, and print the charges of r²SCAN+rVV10's orbitals, which they then hold still. Their energies and forces, of which VASP can warn, aren't used.", "search": "Each slab was relaxed by DFT from the built lattice, with no search for rebuilt forms, so a lower form may exist."}, "known_errors": ["This sort of step missed our check against measurements. Against 6 measured segregation enthalpies on Si(001) and Ge(001), r²SCAN+rVV10 was off by 0.29 eV on average (53% of their mean size), and too low in 4. On the same structures the error was 0.30 eV (53%) in HSE06-D3(BJ), 0.26 eV (47%) in rev-vdW-DF2, 0.28 eV (51%) in RPBE. Of 9 differences over 0.3 eV between those cases, r²SCAN+rVV10 had the right sign in 8, and was off by 0.39 eV (72%) on average. The references are all one laboratory's, from growth that may not have reached equilibrium, and no compound was checked. These checks, and any counts of repeated searches, are from calculations in our DFT code, another code. On our DFT code's structures for 81 cases, VASP's barriers and energies differed from that code's by a mean 0.016 eV in r²SCAN+rVV10 (1.4% of their mean size), by 0.009 eV or less in HSE06-D3(BJ) and RPBE (under 1%), and by 0.031 eV in rev-vdW-DF2 (3%). In the 38 quickest of 64 cases that were repeated whole, r²SCAN+rVV10's values differed by a median 0.013 eV (1%). But three of those searches ended with another path or site, and had values up to fourfold, or 1.5 eV, apart.", "In our DFT code, a finer k-mesh moved barriers and reaction energies by under 0.01 eV on average (under 1%), and by 0.17 eV at most.", "Segregation energies can depend more on the k-mesh than that average, where the dopant gives a carrier. A dopant can also give its carrier to the surface's own states, and its energy then needn't have levelled off by the deep reference's layer. Those tests were in our DFT code.", "Energies are electronic ones, extrapolated to no smearing, with no zero-point, thermal or entropy terms and no spin–orbit coupling. They hold for this slab and coverage, and the slab's size wasn't varied for this case."], "values": [{"quantity": "segregation energy to the top atomic layer", "definition": "The neutral slab's energy with the Sn atom there, less that with it in the ninth atomic layer, so it's negative where the shallower site is favoured. There is one Sn atom to 229 Å² of the face, so neither state is the dilute bulk's. In a covered site the Sn atom starts bonded to that site's H.", "eV": {"r²SCAN+rVV10": -0.19, "HSE06-D3(BJ)": -0.14, "rev-vdW-DF2": -0.23, "RPBE": -0.25}, "agreement": "The slab's 3 methods with dispersion agree on the sign, and span 0.09 eV, or 47% of r²SCAN+rVV10's value. RPBE, without dispersion, has the same sign as r²SCAN+rVV10."}, {"quantity": "segregation energy to the second atomic layer", "definition": "As for the value before, at this site.", "eV": {"r²SCAN+rVV10": -0.18, "HSE06-D3(BJ)": -0.13, "rev-vdW-DF2": -0.19, "RPBE": -0.19}, "agreement": "The slab's 3 methods with dispersion agree on the sign, and span 0.06 eV, or 33% of r²SCAN+rVV10's value. RPBE, without dispersion, has the same sign as r²SCAN+rVV10."}, {"quantity": "segregation energy to the third atomic layer (between the dimer rows)", "definition": "As for the value before, at this site.", "eV": {"r²SCAN+rVV10": -0.26, "HSE06-D3(BJ)": -0.23, "rev-vdW-DF2": -0.25, "RPBE": -0.28}, "agreement": "The slab's 3 methods with dispersion agree on the sign, and span 0.03 eV, or 12% of r²SCAN+rVV10's value. RPBE, without dispersion, has the same sign as r²SCAN+rVV10."}, {"quantity": "segregation energy to the third atomic layer (under a dimer row)", "definition": "As for the value before, at this site.", "eV": {"r²SCAN+rVV10": 0.05, "HSE06-D3(BJ)": 0.09, "rev-vdW-DF2": 0.03, "RPBE": 0.04}, "agreement": "The slab's 3 methods with dispersion agree on the sign, and span 0.06 eV. RPBE, without dispersion, has the same sign as r²SCAN+rVV10."}, {"quantity": "segregation energy to the fourth atomic layer (between the dimer rows)", "definition": "As for the value before, at this site.", "eV": {"r²SCAN+rVV10": -0.21, "HSE06-D3(BJ)": -0.18, "rev-vdW-DF2": -0.21, "RPBE": -0.23}, "agreement": "The slab's 3 methods with dispersion agree on the sign, and span 0.03 eV, or 14% of r²SCAN+rVV10's value. RPBE, without dispersion, has the same sign as r²SCAN+rVV10."}, {"quantity": "segregation energy to the fourth atomic layer (under a dimer row)", "definition": "As for the value before, at this site.", "eV": {"r²SCAN+rVV10": 0.16, "HSE06-D3(BJ)": 0.18, "rev-vdW-DF2": 0.13, "RPBE": 0.13}, "agreement": "The slab's 3 methods with dispersion agree on the sign, and span 0.05 eV, or 31% of r²SCAN+rVV10's value. RPBE, without dispersion, has the same sign as r²SCAN+rVV10."}, {"quantity": "segregation energy to the sixth atomic layer", "definition": "As for the value before, at this site.", "eV": {"r²SCAN+rVV10": -0.01, "HSE06-D3(BJ)": 0.0, "rev-vdW-DF2": -0.02, "RPBE": -0.03}, "agreement": "The slab's 3 methods with dispersion span 0.02 eV."}], "notes": ["HSE06-D3(BJ)'s exact exchange is on VASP's coarser grid (PRECFOCK = Fast). "], "states": {"about": "All of these are r²SCAN+rVV10's, unless a key names another method. An atom's number is its place in the cell, and a bonded neighbour is any atom within about 1.3 times the sum of the covalent radii, which at a saddle can be a mere contact. A slab's gap and edges are those of the whole thin slab at its k-points, surface states and underside included, so they aren't the material's own. Those points omit Γ, so they can overstate even the slab's gap, and serve only to compare states. The dipole is the whole cell's, and is positive where its positive end is on top. Bader's charges are left out where their basins were doubtful, and on a slab with covalent bonds between like atoms, where their signs can mislead. Hirshfeld's are on another scale, and are usually several times smaller. ", "each": [{"state": "Sn in the top atomic layer", "formula": "SnSi₂₂₃H₄₈", "forms_relaxed_by_dft": 1, "bonded_neighbours_Å": {"Sn11": "H271 1.71, Si23 2.55, Si27 2.55, Si12 2.62"}, "hirshfeld_charges_e": {"Sn11": 0.17}, "gap_eV": {"r²SCAN+rVV10": 1.29, "HSE06-D3(BJ)": 1.71}, "band_edges_from_the_vacuum_eV": {"r²SCAN+rVV10": {"highest_filled": -4.99, "lowest_empty": -3.7}, "HSE06-D3(BJ)": {"highest_filled": -5.22, "lowest_empty": -3.51}}, "dipole_e_Å": 0.25, "positions_Å": "Sn11 8.24 7.57 24.95; Si12 10.85 7.57 24.76; Si23 7.65 5.59 23.45; Si27 7.65 9.55 23.45; H271 7.59 7.57 26.54"}, {"state": "Sn in the second atomic layer", "formula": "SnSi₂₂₃H₄₈", "forms_relaxed_by_dft": 1, "bonded_neighbours_Å": {"Sn23": "Si7 2.54, Si11 2.54, Si38 2.54, Si39 2.57"}, "hirshfeld_charges_e": {"Sn23": 0.09}, "gap_eV": {"r²SCAN+rVV10": 1.29, "HSE06-D3(BJ)": 1.71}, "band_edges_from_the_vacuum_eV": {"r²SCAN+rVV10": {"highest_filled": -4.98, "lowest_empty": -3.69}, "HSE06-D3(BJ)": {"highest_filled": -5.21, "lowest_empty": -3.5}}, "dipole_e_Å": 0.26, "positions_Å": "Si7 8.36 3.59 24.88; Si11 8.36 7.76 24.88; Sn23 7.57 5.68 23.67; Si38 5.53 5.68 22.15; Si39 9.49 5.68 21.96"}, {"state": "Sn in the third atomic layer (between the dimer rows)", "formula": "SnSi₂₂₃H₄₈", "forms_relaxed_by_dft": 1, "bonded_neighbours_Å": {"Sn38": "Si22 2.53, Si23 2.53, Si58 2.55, Si54 2.55"}, "hirshfeld_charges_e": {"Sn38": 0.09}, "gap_eV": {"r²SCAN+rVV10": 1.29, "HSE06-D3(BJ)": 1.7}, "band_edges_from_the_vacuum_eV": {"r²SCAN+rVV10": {"highest_filled": -4.98, "lowest_empty": -3.69}, "HSE06-D3(BJ)": {"highest_filled": -5.21, "lowest_empty": -3.5}}, "dipole_e_Å": 0.26, "positions_Å": "Si22 3.53 5.68 23.63; Si23 7.83 5.68 23.63; Sn38 5.68 5.68 22.29; Si54 5.68 3.67 20.73; Si58 5.68 7.69 20.73"}, {"state": "Sn in the third atomic layer (under a dimer row)", "formula": "SnSi₂₂₃H₄₈", "forms_relaxed_by_dft": 1, "bonded_neighbours_Å": {"Sn39": "Si59 2.50, Si55 2.50, Si23 2.55, Si24 2.55"}, "hirshfeld_charges_e": {"Sn39": 0.08}, "gap_eV": {"r²SCAN+rVV10": 1.29, "HSE06-D3(BJ)": 1.71}, "band_edges_from_the_vacuum_eV": {"r²SCAN+rVV10": {"highest_filled": -5.01, "lowest_empty": -3.72}, "HSE06-D3(BJ)": {"highest_filled": -5.24, "lowest_empty": -3.53}}, "dipole_e_Å": 0.22, "positions_Å": "Si23 7.55 5.68 23.67; Si24 11.39 5.68 23.67; Sn39 9.47 5.68 22.00; Si55 9.47 3.66 20.52; Si59 9.47 7.70 20.52"}, {"state": "Sn in the fourth atomic layer (between the dimer rows)", "formula": "SnSi₂₂₃H₄₈", "forms_relaxed_by_dft": 1, "bonded_neighbours_Å": {"Sn58": "Si74 2.54, Si75 2.54, Si42 2.54, Si38 2.54"}, "hirshfeld_charges_e": {"Sn58": 0.09}, "gap_eV": {"r²SCAN+rVV10": 1.28, "HSE06-D3(BJ)": 1.7}, "band_edges_from_the_vacuum_eV": {"r²SCAN+rVV10": {"highest_filled": -4.98, "lowest_empty": -3.7}, "HSE06-D3(BJ)": {"highest_filled": -5.21, "lowest_empty": -3.51}}, "dipole_e_Å": 0.25, "positions_Å": "Si38 5.68 5.54 22.36; Si42 5.68 9.61 22.36; Sn58 5.68 7.57 20.84; Si74 3.71 7.57 19.24; Si75 7.65 7.57 19.24"}, {"state": "Sn in the fourth atomic layer (under a dimer row)", "formula": "SnSi₂₂₃H₄₈", "forms_relaxed_by_dft": 1, "bonded_neighbours_Å": {"Sn59": "Si43 2.50, Si39 2.50, Si76 2.50, Si75 2.50"}, "hirshfeld_charges_e": {"Sn59": 0.08}, "gap_eV": {"r²SCAN+rVV10": 1.28, "HSE06-D3(BJ)": 1.7}, "band_edges_from_the_vacuum_eV": {"r²SCAN+rVV10": {"highest_filled": -5.0, "lowest_empty": -3.72}, "HSE06-D3(BJ)": {"highest_filled": -5.22, "lowest_empty": -3.52}}, "dipole_e_Å": 0.23, "positions_Å": "Si39 9.46 5.53 22.08; Si43 9.46 9.61 22.08; Sn59 9.46 7.57 20.63; Si75 7.38 7.57 19.25; Si76 11.55 7.57 19.25"}, {"state": "Sn in the sixth atomic layer", "formula": "SnSi₂₂₃H₄₈", "forms_relaxed_by_dft": 1, "bonded_neighbours_Å": {"Sn87": "Si102 2.51, Si71 2.52, Si75 2.52, Si103 2.52"}, "hirshfeld_charges_e": {"Sn87": 0.08}, "gap_eV": {"r²SCAN+rVV10": 1.27, "HSE06-D3(BJ)": 1.69}, "band_edges_from_the_vacuum_eV": {"r²SCAN+rVV10": {"highest_filled": -4.98, "lowest_empty": -3.7}, "HSE06-D3(BJ)": {"highest_filled": -5.2, "lowest_empty": -3.52}}, "dipole_e_Å": 0.24, "positions_Å": "Si71 7.52 3.65 19.46; Si75 7.52 7.71 19.46; Sn87 7.53 5.68 17.98; Si102 5.54 5.68 16.46; Si103 9.60 5.68 16.52"}, {"state": "Sn in the ninth atomic layer", "formula": "SnSi₂₂₃H₄₈", "forms_relaxed_by_dft": 1, "bonded_neighbours_Å": {"Sn139": "Si122 2.51, Si151 2.51, Si155 2.51, Si123 2.52"}, "hirshfeld_charges_e": {"Sn139": 0.08}, "gap_eV": {"r²SCAN+rVV10": 1.26, "HSE06-D3(BJ)": 1.68}, "band_edges_from_the_vacuum_eV": {"r²SCAN+rVV10": {"highest_filled": -4.97, "lowest_empty": -3.7}, "HSE06-D3(BJ)": {"highest_filled": -5.2, "lowest_empty": -3.52}}, "dipole_e_Å": 0.24, "positions_Å": "Si122 5.54 7.57 15.31; Si123 9.61 7.57 15.36; Sn139 7.59 7.57 13.86; Si151 7.58 5.54 12.38; Si155 7.58 9.60 12.38"}]}, "run_times": ["r²SCAN+rVV10 relaxation in VASP, with the learned potential PET-MAD choosing the steps, 8 runs (272 atoms): 1,426 to 7,321 s each on 32 vCPUs (AMD EPYC, Intel Xeon).", "r²SCAN+rVV10 single point in VASP, after a rough start in RPBE, 8 runs (272 atoms): 977 to 1,875 s each on 32 vCPUs (AMD EPYC, Intel Xeon).", "rev-vdW-DF2 single point in VASP, after a rough start in RPBE, 8 runs (272 atoms): 531 to 1,072 s each on 32 vCPUs (AMD EPYC, Intel Xeon).", "RPBE single point in VASP, after a rough start in RPBE, 8 runs (272 atoms): 377 to 1,234 s each on 32 vCPUs (AMD EPYC, Intel Xeon).", "HSE06-D3(BJ) single point in VASP, after a rough start in RPBE, 8 runs (272 atoms): 5,641 to 13,266 s each on 32 vCPUs (AMD EPYC, Intel Xeon)."]}